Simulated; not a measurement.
{"material": "amorphous Zr₀.₈Ti₀.₂O₁.₂₂N₀.₅₂ on GaN", "family": "amorphous insulators on GaN and silicon carbide", "design": {"channel": "GaN", "host": "Zr", "guest": "Ti", "share": 0.2, "nitrogen": 0.3}, "what": "one cell of amorphous Zr₀.₈Ti₀.₂O₁.₂₂N₀.₅₂", "formula": "Ti8Zr30N20O46", "method": "Quenched from the melt with the learned potential PET-MAD, which also gave the vibrations, and relaxed with its cell in r²SCAN (our DFT code). The gap with vibrations is from one snapshot, so its difference from the gap at rest is noisy. A gap is at Γ. It passes over one filled level for every 20 anions, and up to as many empty ones that are spread over fewer than ten atoms. The optical permittivity is from r²SCAN in VASP.", "check_against_measurements": {"summary": "Barriers for holes were compared with 18 photoemission values from three groups, mostly of simple oxides on GaN. A change of insulator within one group's values was 0.63 eV off, against 1.03 eV for predicting no change, but among the metal oxides alone it was hardly better than predicting no change. Barriers for electrons failed the same check (1.6 eV off, no better than no change), and oxynitrides, the interface's own dipole and the other properties are unchecked.", "properties": {"barrier for holes": {"bar": "missed, with an error in a change of 0.63 eV, where 0.5 was allowed and predicting no change gives 1.03", "least_change_taken_as_resolved": "0.65 eV"}}, "failed": {"barrier for electrons": "an error in a change of 1.63 eV, against a bar of 0.50 and 1.60 for predicting no change"}}, "known_limit": "Against 12 measured cases on GaN and SiC, ten of this method's conduction edges were within about 0.8 eV, as often high as low. MgO's was about 3 eV too low, and that of an oxide of Al and Ti 1.5 eV too high. So a change in the barrier for electrons between insulators was no better than predicting none.", "caveats": ["By our own rule, a cell is partly crystallised if its cations' strongest Bragg peak is over half a perfect crystal's. Glassy ones have 0.15 to 0.4 of it, and some lie between.", "The hybrid's gaps of these glasses can miss those of real films by about 2 eV either way. Silica's is 9.9 eV against a measured 8.9 (Afanas'ev and Stesmans, 2000), and MgO's barriers on GaN are 2.3 eV for holes and 0.1 for electrons, against a measured 1.2 and 2.8 (Supardan and colleagues, 2019)."], "quench_ps": 13.8, "partly_crystallised": false, "density_g_cm3": 4.851, "optical_permittivity_zz": 5.419, "gap_ev": {"r2scan": 2.94, "hse06": 3.755, "dielectric_dependent_pbe0": 3.975, "dielectric_dependent_pbe0_with_vibrations": 3.852}, "cations": {"Ti": {"anions_around": 5.125, "median_bond_angstrom": 1.952}, "Zr": {"anions_around": 6.233, "median_bond_angstrom": 2.164}}, "largest_force_left_ev_angstrom": 0.04, "structure_from_learned_potential": {"lattice_angstrom": [[11.213, 0.0, 0.0], [0.0, 11.213, 0.0], [0.0, 0.0, 11.213]], "sites_fractional": [["N", 0.4177, 0.1126, 0.5096], ["Zr", 0.3028, 0.401, 0.1777], ["Zr", 0.5776, 0.3388, 0.9773], ["O", 0.1258, 0.4581, 0.8977], ["Ti", 0.2228, 0.313, 0.8929], ["O", 0.797, 0.0516, 0.5103], ["O", 0.17, 0.4007, 0.3723], ["Ti", 0.8165, 0.439, 0.4745], ["O", 0.2366, 0.8814, 0.4712], ["O", 0.2655, 0.0154, 0.2137], ["Zr", 0.3401, 0.2682, 0.4483], ["O", 0.3194, 0.5711, 0.5528], ["N", 0.52, 0.2106, 0.091], ["O", 0.1722, 0.1694, 0.4585], ["Zr", 0.9087, 0.1944, 0.534], ["Zr", 0.0986, 0.6575, 0.121], ["O", 0.4836, 0.7587, 0.8473], ["O", 0.331, 0.927, 0.0193], ["Zr", 0.3297, 0.6634, 0.3841], ["O", 0.4173, 0.44, 0.0414], ["O", 0.6443, 0.2074, 0.3347], ["Zr", 0.7753, 0.5432, 0.03], ["N", 0.5825, 0.3602, 0.781], ["O", 0.1517, 0.6549, 0.427], ["N", 0.338, 0.2596, 0.7782], ["O", 0.9079, 0.923, 0.0142], ["O", 0.6013, 0.9718, 0.4446], ["O", 0.4575, 0.047, 0.9008], ["O", 0.7272, 0.5203, 0.3733], ["O", 0.9171, 0.5345, 0.1683], ["Zr", 0.4081, 0.7095, 0.6811], ["Zr", 0.1746, 0.6265, 0.8317], ["Zr", 0.1664, 0.1913, 0.6627], ["O", 0.7464, 0.9493, 0.2534], ["O", 0.8093, 0.0995, 0.1072], ["N", 0.0931, 0.2483, 0.8201], ["O", 0.9043, 0.3042, 0.387], ["Zr", 0.1432, 0.903, 0.6331], ["N", 0.7534, 0.793, 0.5894], ["Zr", 0.79, 0.8859, 0.4259], ["O", 0.8177, 0.3738, 0.7994], ["O", 0.0623, 0.2565, 0.1997], ["N", 0.6416, 0.9309, 0.0279], ["N", 0.2408, 0.0322, 0.706], ["O", 0.0147, 0.3269, 0.6078], ["Zr", 0.9938, 0.4016, 0.7756], ["Ti", 0.8975, 0.9558, 0.1772], ["O", 0.6062, 0.5386, 0.94], ["Zr", 0.6063, 0.1542, 0.4986], ["Zr", 0.4232, 0.4135, 0.685], ["Ti", 0.7096, 0.2337, 0.7574], ["O", 0.3755, 0.5225, 0.2885], ["Zr", 0.1438, 0.4986, 0.5283], ["Zr", 0.0153, 0.4059, 0.2772], ["N", 0.7257, 0.6856, 0.1286], ["Zr", 0.6389, 0.1144, 0.189], ["O", 0.4966, 0.9961, 0.1961], ["O", 0.6901, 0.1746, 0.9074], ["Zr", 0.3764, 0.1059, 0.0773], ["Zr", 0.6952, 0.5152, 0.7652], ["N", 0.8263, 0.6151, 0.8659], ["N", 0.6948, 0.7453, 0.3524], ["N", 0.3492, 0.5586, 0.7991], ["N", 0.0578, 0.5612, 0.6872], ["Zr", 0.9242, 0.6858, 0.6108], ["Zr", 0.6541, 0.6587, 0.5125], ["O", 0.2339, 0.7617, 0.7166], ["O", 0.5992, 0.1281, 0.6823], ["Ti", 0.4896, 0.883, 0.9568], ["O", 0.4399, 0.9013, 0.6522], ["O", 0.1466, 0.4887, 0.1593], ["Zr", 0.4174, 0.0811, 0.7301], ["Ti", 0.7579, 0.0226, 0.963], ["Zr", 0.1457, 0.1297, 0.2862], ["Ti", 0.3348, 0.8567, 0.1727], ["Zr", 0.4307, 0.9285, 0.4741], ["Zr", 0.4301, 0.6122, 0.9669], ["N", 0.0118, 0.0019, 0.2899], ["N", 0.9813, 0.8243, 0.7356], ["N", 0.7865, 0.548, 0.6017], ["O", 0.5518, 0.5798, 0.6634], ["Zr", 0.8952, 0.7845, 0.8908], ["O", 0.7509, 0.2906, 0.5607], ["N", 0.9683, 0.832, 0.4989], ["Zr", 0.6045, 0.8221, 0.1977], ["N", 0.4682, 0.7626, 0.0835], ["N", 0.2133, 0.7558, 0.2256], ["O", 0.0471, 0.7093, 0.9584], ["O", 0.8467, 0.1418, 0.7165], ["Ti", 0.8173, 0.6583, 0.2598], ["O", 0.7789, 0.9234, 0.8246], ["O", 0.4875, 0.3397, 0.5267], ["O", 0.2545, 0.3534, 0.5908], ["O", 0.0228, 0.056, 0.61], ["Zr", 0.0801, 0.8319, 0.3533], ["O", 0.2542, 0.6434, 0.0061], ["O", 0.723, 0.3771, 0.0647], ["Zr", 0.8618, 0.96, 0.6715], ["O", 0.4729, 0.7289, 0.5042], ["O", 0.324, 0.2442, 0.2678], ["O", 0.2611, 0.2462, 0.0408], ["O", 0.9634, 0.5217, 0.4385], ["O", 0.4303, 0.8137, 0.311], ["N", 0.9456, 0.7745, 0.2325]]}, "structure_after_r2scan": {"lattice_angstrom": [[11.094, 0.198, -0.008], [0.198, 11.04, -0.004], [-0.008, -0.004, 11.562]], "sites_fractional": [["N", 0.4141, 0.1133, 0.5046], ["Zr", 0.3106, 0.4007, 0.1747], ["Zr", 0.5736, 0.3365, 0.9759], ["O", 0.1258, 0.4641, 0.8936], ["Ti", 0.219, 0.3117, 0.8935], ["O", 0.7957, 0.0554, 0.5104], ["O", 0.1756, 0.397, 0.3759], ["Ti", 0.8198, 0.4399, 0.482], ["O", 0.2345, 0.8808, 0.4668], ["O", 0.2575, 0.0046, 0.2345], ["Zr", 0.3345, 0.2724, 0.4456], ["O", 0.3244, 0.5681, 0.5531], ["N", 0.517, 0.2099, 0.0914], ["O", 0.1628, 0.17, 0.4658], ["Zr", 0.9106, 0.1941, 0.5395], ["Zr", 0.104, 0.6585, 0.113], ["O", 0.4791, 0.7644, 0.8472], ["O", 0.3427, 0.9544, 0.0334], ["Zr", 0.3376, 0.6556, 0.3855], ["O", 0.4207, 0.4466, 0.0426], ["O", 0.6418, 0.2109, 0.3349], ["Zr", 0.7752, 0.5363, 0.0327], ["N", 0.5776, 0.3636, 0.7816], ["O", 0.1584, 0.6513, 0.4223], ["N", 0.3312, 0.2611, 0.7752], ["O", 0.8999, 0.913, 0.0134], ["O", 0.6037, 0.974, 0.443], ["O", 0.4755, 0.0267, 0.8677], ["O", 0.7238, 0.5205, 0.3856], ["O", 0.9085, 0.5199, 0.1741], ["Zr", 0.4117, 0.7137, 0.6796], ["Zr", 0.1752, 0.6318, 0.8265], ["Zr", 0.1652, 0.1976, 0.6666], ["O", 0.7478, 0.9486, 0.2516], ["O", 0.8103, 0.0975, 0.1054], ["N", 0.0878, 0.2514, 0.8214], ["O", 0.9131, 0.3022, 0.394], ["Zr", 0.1423, 0.9052, 0.6247], ["N", 0.7538, 0.8007, 0.5847], ["Zr", 0.7937, 0.8914, 0.4235], ["O", 0.8132, 0.369, 0.7943], ["O", 0.0629, 0.2517, 0.2073], ["N", 0.6366, 0.9365, 0.0365], ["N", 0.2403, 0.0323, 0.6969], ["O", 0.0093, 0.3307, 0.6137], ["Zr", 0.9887, 0.4119, 0.7762], ["Ti", 0.8957, 0.9503, 0.1748], ["O", 0.6091, 0.5388, 0.9383], ["Zr", 0.6057, 0.1631, 0.4957], ["Zr", 0.4173, 0.4145, 0.6839], ["Ti", 0.7028, 0.2326, 0.7585], ["O", 0.3828, 0.5097, 0.2951], ["Zr", 0.1443, 0.5007, 0.5281], ["Zr", 0.0184, 0.4043, 0.2841], ["N", 0.7272, 0.6844, 0.1301], ["Zr", 0.6426, 0.1198, 0.1916], ["O", 0.5011, 0.0048, 0.2172], ["O", 0.6865, 0.1748, 0.9052], ["Zr", 0.3681, 0.1164, 0.1189], ["Zr", 0.695, 0.5164, 0.7677], ["N", 0.8338, 0.6037, 0.8722], ["N", 0.7021, 0.747, 0.3514], ["N", 0.353, 0.5618, 0.7969], ["N", 0.0639, 0.564, 0.6848], ["Zr", 0.9251, 0.6897, 0.6065], ["Zr", 0.6567, 0.6613, 0.5108], ["O", 0.2342, 0.7658, 0.7134], ["O", 0.602, 0.1282, 0.6743], ["Ti", 0.4893, 0.8915, 0.9575], ["O", 0.4437, 0.8997, 0.6388], ["O", 0.149, 0.4875, 0.1617], ["Zr", 0.4213, 0.0742, 0.715], ["Ti", 0.7534, 0.0204, 0.9671], ["Zr", 0.1322, 0.121, 0.303], ["Ti", 0.3365, 0.85, 0.1725], ["Zr", 0.4339, 0.9296, 0.463], ["Zr", 0.4324, 0.6189, 0.9625], ["N", 0.9983, 0.9961, 0.2949], ["N", 0.9752, 0.8239, 0.7304], ["N", 0.7916, 0.5496, 0.6073], ["O", 0.5568, 0.5858, 0.6612], ["Zr", 0.8935, 0.7812, 0.8857], ["O", 0.7482, 0.2953, 0.5572], ["N", 0.9706, 0.8241, 0.4897], ["Zr", 0.6039, 0.823, 0.2008], ["N", 0.4672, 0.7629, 0.0848], ["N", 0.2179, 0.7476, 0.2217], ["O", 0.0496, 0.7146, 0.953], ["O", 0.844, 0.1433, 0.714], ["Ti", 0.8219, 0.6559, 0.2571], ["O", 0.7722, 0.9247, 0.8273], ["O", 0.4844, 0.3363, 0.5263], ["O", 0.2528, 0.3531, 0.5895], ["O", 0.0167, 0.0514, 0.6107], ["Zr", 0.0845, 0.8238, 0.3504], ["O", 0.2556, 0.6492, 0.0], ["O", 0.7182, 0.3706, 0.0635], ["Zr", 0.8476, 0.9609, 0.6735], ["O", 0.4738, 0.7272, 0.4999], ["O", 0.3235, 0.2371, 0.2666], ["O", 0.2626, 0.2553, 0.0433], ["O", 0.9664, 0.525, 0.4413], ["O", 0.4326, 0.8081, 0.3072], ["N", 0.955, 0.7654, 0.2234]]}, "run_times": ["r²SCAN and HSE06 on the channel's crystal in our DFT code (4 atoms): 11 s on 16 vCPUs (Intel Xeon).", "melt, quench and vibrations of the glass with PET-MAD, 6 runs (104 atoms): 1,680 to 4,623 s each on 4 vCPUs (AMD EPYC).", "r²SCAN relaxation of the glass in our DFT code, 6 runs (104 atoms): 252 to 1,016 s each on 16 vCPUs (Intel Xeon).", "levels of the glass in our DFT code, once with HSE06 and twice with dielectric-dependent PBE0, 6 runs (104 atoms): 358 to 567 s each on 16 vCPUs (Intel Xeon).", "melt and quench of the insulator on the channel with PET-MAD, 10 runs (285 atoms): 1,431 to 3,702 s each on 16 vCPUs (AMD EPYC).", "r²SCAN relaxation of the stack in our DFT code, 10 runs (375 atoms): 422 to 1,217 s each on 16 vCPUs (Intel Xeon)."]}